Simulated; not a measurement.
{"formula": "TlLaCu2F8", "space_group": "I422", "property": "effective masses", "method": {"name": "r²SCAN without spin–orbit coupling or phonons, as the bare bands' conductivity masses, averaged over each edge's carriers at 300 K", "program": "The DFT code and BoltzTraP2 26.3.1"}, "notes": ["A carrier's mass is the harmonic mean over directions.", "The distance to the next band is the least at one k-point, among the states within 0.1 eV of the edge.", "A density-of-states mass is that of one band with both spins which would hold as many carriers.", "The moments are held in their order, which a real crystal may have lost at 300 K. Another order, even of nearly the same energy, can halve or double a heavy mass.", "Coordinates of k are in the reciprocal axes of the conventional cell.", "The remaining notes are on the crystal's structure and ground state.", "r²SCAN can choose the wrong magnetic order, or give one to a crystal that really has none."], "caution": "Some of these results are doubtful; see the notes after them.", "values": {"electron_mass_mₑ": 9.4, "electron_masses_by_direction_mₑ": {"in the ab plane": 14, "along c": 5.6}, "electron_density_of_states_mass_mₑ": 7.2, "effective_density_of_conduction_states_at_300_K_per_cm3": 4.9e+20, "conduction_bottom_at": "zone-boundary point k = (0.5, 0.5, 0)", "distance_to_the_next_conduction_band_of_its_spin_eV": 0.0, "distance_to_the_conduction_bottom_of_the_other_spin_eV": 3.04, "hole_mass_mₑ": 7.3, "hole_masses_by_direction_mₑ": {"in the ab plane": 11, "along c": 4.5}, "hole_density_of_states_mass_mₑ": 12, "effective_density_of_valence_states_at_300_K_per_cm3": 1e+21, "valence_top_at": "near k = (0.2, 0, 1)", "distance_to_the_next_valence_band_of_its_spin_eV": 0.36, "distance_to_the_valence_top_of_the_other_spin_eV": 0.03}, "structure": {"cell": {"a": 5.922, "c": 10.622}, "sites": [["Tl", "2a", 0, 0, 0], ["La", "2b", 0, 0, 0.5], ["Cu", "4d", 0, 0.5, 0.25], ["F", "16k", 0.1347, 0.3131, 0.6276]], "relaxed_in": "r²SCAN", "starting_structure": "a calculated one, made by putting other elements into a structure from the Materials Project or the Crystallography Open Database and relaxing it with the learned potential PET-OMat"}, "ground_state": {"method": "r²SCAN", "program": "dft", "energy_above_hull_meV_per_atom": 47, "magnetic_order": "ferromagnetic", "kind_of_order_is_decided_in_this_method": false}, "notes_on_the_results": {"notes": ["HSE06 puts the valence top near k = (0.33, 0.33, 1), so the holes' masses may differ from these.", "The gap of these bands, 1.99 eV, is well under HSE06's, 3.99, but HSE06 can overstate the gaps of such compounds, so either may be the nearer.", "The remaining notes are on the crystal's structure and ground state.", "The magnetic order is undecided, since the lowest states are too close to rank with confidence.", "The gap depends on the order: in r²SCAN and on the same k-points, another state, with opposed spins and no net moment, has a gap that is 0.10 eV wider.", "Without a U, the gap in r²SCAN of a compound with moments on an open d shell can be several times too narrow."], "on_the_method": {"known_error": "We have no test on magnets or on bands as narrow as its electrons' and holes', whose masses depend strongly on the functional, and whose real carriers often hop as small polarons."}}, "run_times": {"this_property": ["r²SCAN single point with band energies, 5 runs (12 atoms, 200 k-points, spin-polarised): from 8 s (bands at 38 k-points) to 95 s (bands at 208 k-points) on 16 vCPUs, summing to 4.0 min.", "r²SCAN single point with band energies (12 atoms, 200 k-points, bands at 1 k-point, spin-polarised): 32 s on 4 vCPUs (Intel Xeon).", "BoltzTraP2, band interpolation and Boltzmann transport (12 atoms, 7 bands, 232 irreducible k-points): 6 s on 4 vCPUs (Intel Xeon).", "Together these used 67 vCPU-minutes."]}}